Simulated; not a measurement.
{"formula": "Mg3RuO6", "space_group": "R-3", "property": "electric field gradients and quadrupole couplings", "method": {"name": "r²SCAN", "program": "dft", "known_error": "In our tests on 74 crystals, none a known magnet or with a U, 83 quadrupole couplings lay typically 10% from the measured ones, but small ones can be far off, and in four salts with nearly degenerate d orbitals Fe's Mössbauer splittings were mostly 1.6 to 3 times too large."}, "notes": ["The gradients are for atoms at rest. Vzz is the tensor's principal value of largest size. A coupling is the size of eQVzz/h, for the isotope's tabulated quadrupole moment Q (Stone, IAEA, INDC(NDS)-0833, 2021). A site's number counts its element's sites in the structure's order.", "The gradients are those of the magnetic state, whose order, uneven filling of the orbitals or slight distortion can give a site a gradient or an asymmetry that the structure's symmetry forbids. Where it makes a site's atoms differ, the largest is given. An NQR line leaves out the hyperfine field of that order, which would split it.", "The remaining notes are on the crystal's structure and ground state.", "Without a U, r²SCAN can turn an insulating oxide or halide with moments into a metal.", "r²SCAN can give a metal moments that are too large, or that the real one lacks, and can choose the wrong order."], "caution": "Some of these results are doubtful; see the notes after them.", "values": {"sites": {"Mg": {"Vzz_1e21_V_per_m2": -1.41, "asymmetry": 0.82, "Vzz_axis": "towards a neighbouring O", "isotope": "25Mg", "quadrupole_coupling_size_MHz": 6.78, "highest_NQR_line_MHz": 1.85}, "Ru1": {"Vzz_1e21_V_per_m2": -0.6, "asymmetry": 0.0, "isotope": "101Ru", "quadrupole_coupling_size_MHz": 6.7, "highest_NQR_line_MHz": 2.01}, "Ru2": {"Vzz_1e21_V_per_m2": -1.77, "asymmetry": 0.0, "isotope": "101Ru", "quadrupole_coupling_size_MHz": 19.7, "highest_NQR_line_MHz": 5.9}, "O1": {"Vzz_1e21_V_per_m2": 4.93, "asymmetry": 0.36, "isotope": "17O", "quadrupole_coupling_size_MHz": 3.05, "highest_NQR_line_MHz": 0.894}, "O2": {"Vzz_1e21_V_per_m2": 4.36, "asymmetry": 0.28, "isotope": "17O", "quadrupole_coupling_size_MHz": 2.7, "highest_NQR_line_MHz": 0.796}}}, "structure": {"cell": {"a": 8.556, "c": 10.108}, "sites": [["Mg", "18f", 0.0415, 0.2671, 0.2052], ["Ru", "3a", 0, 0, 0], ["Ru", "3b", 0, 0, 0.5], ["O", "18f", 0.0218, 0.1869, 0.8846], ["O", "18f", 0.0226, 0.1973, 0.3977]], "relaxed_in": "r²SCAN", "starting_structure": "a calculated one from the Alexandria database"}, "ground_state": {"method": "r²SCAN", "program": "dft", "energy_above_hull_meV_per_atom": 59, "magnetic_order": "ferromagnetic"}, "notes_on_the_results": {"notes": ["At Ru1, Ru2, O1 and O2, a coarser mesh of k-points may change the gradient by up to a quarter, or by 0.04 × 10²¹ V/m² where it is small.", "Where the asymmetry is near 1, Vzz's sign and axis say little.", "The remaining notes are on the crystal's structure and ground state.", "The Ru ions lie on a symmetry axis and, by a rough count from the net moment, may have their d level partly filled. Uniform strains that split it led to no clearly lower state, but no run started from a Jahn–Teller distortion that alternates from ion to ion. So r²SCAN could have missed a gap that needs such a distortion, or an order of the orbitals or charges.", "The ground state leaves out spin–orbit coupling, which is strong on Ru, and can change or remove the moments, and with them the order and any gap."]}, "run_times": {"this_property": ["r²SCAN single point with electric field gradients, 2 runs (20 atoms, spin-polarised): 35 s (432 k-points) and 69 s (1,024 k-points) on 16 vCPUs (AMD EPYC)."]}}